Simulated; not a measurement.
{"formula": "KCe2Te6", "space_group": "Amm2", "property": "band gap", "method": {"name": "HSE06, without phonons or spin–orbit coupling", "program": "dft", "known_error": "In our tests HSE06 gave no result for about one crystal in 500."}, "notes": ["The remaining notes are on the crystal's structure and ground state.", "r²SCAN leaves the 4f electron of trivalent Ce at the Fermi level, which can make an insulator a metal. A partly filled 4f shell has several states in r²SCAN, and a calculation can end in one that is up to 0.1 eV per atom above the lowest.", "r²SCAN+rVV10 can give a metal moments that are too large, or that the real one lacks, and can choose the wrong order."], "structure": {"cell": {"a": 6.049, "b": 4.39, "c": 23.637}, "sites": [["K", "2a", 0, 0, 0], ["Ce", "2a", 0, 0, 0.185], ["Ce", "2b", 0.5, 0, 0.8246], ["Te", "2a", 0, 0, 0.7784], ["Te", "2b", 0.5, 0, 0.2273], ["Te", "4c", 0.2428, 0, 0.6072], ["Te", "4c", 0.2583, 0, 0.4022]], "relaxed_in": "r²SCAN+rVV10", "starting_structure": "a calculated one, made by putting other elements into a structure from the Materials Project or the Crystallography Open Database and relaxing it with the learned potential PET-OMat"}, "values": {"band_gap_eV": null}, "ground_state": {"method": "r²SCAN+rVV10", "program": "dft", "energy_above_hull_meV_per_atom": 56, "band_gap_eV": 0.0, "band_gap_with_spin_orbit_eV": 0.0, "magnetic_order": "antiferromagnetic"}, "notes_on_the_results": {"notes": ["HSE06 gave no result. It could not be settled whether the bands cross in HSE06."]}, "run_times": {"this_property": ["HSE06 single point with band energies, 2 runs (36 atoms, 4 k-points, spin-polarised): 66 min (bands at 3 k-points) and 1.8 h (bands at 14 k-points) on 32 vCPUs (Intel Xeon).", "PBEsol+U single point, with its SCF unconverged, 2 runs (36 atoms, 3 k-points, spin-polarised): 9.5 to 11 min each on 4 vCPUs (Intel Xeon).", "PBEsol+U single point (36 atoms, 3 k-points, spin-polarised): 24 min on 16 vCPUs (Intel Xeon).", "PBEsol+U single point (36 atoms, 3 k-points, spin-polarised): 7.4 min on 4 vCPUs (Intel Xeon).", "PBEsol+U search for the lowest filling of the orbitals (36 atoms, 3 k-points, spin-polarised, light settings): 20 min on 4 vCPUs (Intel Xeon).", "HSE06 single point with band energies, with its SCF unconverged, 2 runs (36 atoms, 4 k-points, bands at 3 k-points, spin-polarised): 10 to 25 min each on 32 vCPUs (Intel Xeon).", "Together these used 121 vCPU-hours."]}}